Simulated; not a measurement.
{"formula": "Ti2VIr", "space_group": "P4_2/mmc", "property": "orbital make-up of the electronic states", "method": {"name": "r²SCAN, with Löwdin's projections of the states", "program": "our DFT code", "known_error": "In our tests on 61 crystals, our DFT code and VASP agreed within 0.05 eV on a centre and 1 point on a share nine times in ten, but another choice of orbitals often changes a share by 10 to 60% of itself, and typically moves a centre by 0.1 eV, or by 0.3 for an early metal's d and 0.7 for a metal's p."}, "notes": ["Our DFT code projects the states on free atoms' orbitals, made orthogonal by Löwdin's method, and our own script averages over energy, so counts and shares are approximate.", "A shell's centre is the mean energy of the middle 80% of its filled states, over all its element's atoms, and its marks are the means around their 10% and 90% points. Its count includes its share of the bonds, so a formally empty shell has one too.", "Energies are from the Fermi level, and states are counted down to −12 eV, or −17 for Ti 3d and V 3d. A shell may have gaps between its marks, so its centre is a mean and needn't be a level. Weight in a distant band can pull a mark far out, and the centre too.", "Densities of states are of both spins, and are converged to about 5%, except beside narrow peaks and in dips. Those at the Fermi level are averaged over about 0.1 eV, so beside a steep edge they take in its tail.", "The rest of the states lies in shells that aren't named, such as most elements' outer s, or in no orbital, as between the atoms. Most metals' empty p shells aren't projected on, so their neighbours' counts and shares take in part of that weight.", "These states are calculated without spin–orbit coupling, which would split Ir 5d."], "caution": "The crystal's structure or ground state is in some doubt; see the notes after the results.", "structure": {"cell": {"a": 4.962, "c": 4.824}, "sites": [["Ti", "4j", 0.2521, 0, 0], ["V", "2f", 0.5, 0.5, 0.25], ["Ir", "2c", 0, 0.5, 0]], "relaxed_in": "r²SCAN", "starting_structure": "a calculated one from the Open Quantum Materials Database"}, "values": {"filled_shells": {"Ti 3d": {"electrons_per_atom": 3.0, "centre_eV": -1.66, "lower_mark_eV": -4.1, "upper_mark_eV": -0.3}, "V 3d": {"electrons_per_atom": 3.9, "centre_eV": -1.48, "lower_mark_eV": -3.9, "upper_mark_eV": -0.4}, "Ir 5d": {"electrons_per_atom": 7.9, "centre_eV": -3.42, "lower_mark_eV": -4.3, "upper_mark_eV": -1.9}}, "states_at_the_fermi_level_per_eV_per_atom": 0.77, "mean_states_per_eV_per_atom_in_ranges_from_the_fermi_level": {"−1.5 to 0 eV": 1.3, "−0.3 to 0 eV": 0.86, "0 to 0.3 eV": 0.79, "0 to 1.5 eV": 0.96}, "shares_at_the_fermi_level_percent": {"Ti 3d": 50, "V 3d": 27, "Ir 5d": 9, "the rest": 14}, "states_at_the_fermi_level_per_eV_per_atom_of_its_element": {"Ti 3d": 0.78, "V 3d": 0.84, "Ir 5d": 0.27}}, "ground_state": {"method": "r²SCAN", "program": "our DFT code", "energy_above_hull_meV_per_atom": 78, "magnetic_order": "antiferromagnetic", "kind_of_order_is_decided_in_this_method": false}, "notes_on_the_results": {"notes": ["Within 1.5 eV of the Fermi level the density of states, per eV and atom and averaged over about 0.1 eV, is highest (1.91) at −1.00 eV. It stays above half of that from −1.28 to −0.28 eV. Within 1.5 eV of the Fermi level it is lowest (0.37) at the lower end of that range.", "The remaining notes are on the crystal's structure and ground state.", "The crystal lies 78 meV per atom above another structure of this formula, one from the Materials Project in space group Fm-3m.", "The magnetic order is undecided, since the lowest states are too close to rank with confidence. DFT often gives a metal weak moments that the real one lacks, so this one's may not be real."]}, "run_times": {"this_property": ["Our DFT code, r²SCAN single point with density of states (8 atoms, 392 k-points, 2,366-point k-mesh for the density of states, spin-polarised): 31 s on 16 vCPUs (AMD EPYC)."]}}